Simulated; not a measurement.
{"formula": "Co4Ni5", "space_group": "I4/mmm", "property": "plasma frequency and Fermi velocity", "method": {"name": "r²SCAN", "program": "The DFT code and BoltzTraP2 26.3.1", "known_error": "In our tests on 28 metals, its plasma frequencies missed the measured ones by 13% in the median and were mostly too high, most of all in the magnets Fe and FeSn, at 1.7 and 2.6 times the measured."}, "notes": ["BoltzTraP2 interpolated the bands from 1380 irreducible k-points. The sums over the Fermi surface are at 300 K, without spin–orbit coupling. The plasma frequency is Drude's, unscreened. All electrons are taken to have one mean free path λ, which isn't calculated. Correlations that make electrons heavier are left out.", "These are the figures of the magnetic order that is given, and can change much with that order.", "The remaining notes are on the crystal's structure and ground state.", "r²SCAN puts the magnetic metals Cr, Fe and Co too low in energy beside many of their compounds, so one that has been made can seem unstable, most of all where that element is among its competing phases.", "r²SCAN can give a metal moments that are too large, or that the real one lacks, and can choose the wrong order."], "values": {"plasma_frequency_eV": 6.61, "rms_fermi_velocity_1e5_m_per_s": 4.35, "resistivity_times_mean_free_path_1e-16_ohm_m2": 7.36, "lowest_plasma_frequency_eV": 6.58, "highest_plasma_frequency_eV": 6.62, "resistivity_times_mean_free_path_along_best_axis_1e-16_ohm_m2": 7.02, "resistivity_times_mean_free_path_along_worst_axis_1e-16_ohm_m2": 7.54, "spin_polarisation_of_current_percent": 66}, "structure": {"cell": {"a": 7.414, "c": 3.468}, "sites": [["Co", "8i", 0.3365, 0, 0], ["Ni", "2a", 0, 0, 0], ["Ni", "8h", 0.3325, 0.3325, 0]], "relaxed_in": "r²SCAN", "starting_structure": "a calculated one from the Alexandria database"}, "ground_state": {"method": "r²SCAN", "program": "dft", "energy_above_hull_meV_per_atom": 23, "magnetic_order": "ferromagnetic"}, "notes_on_the_results": {"notes": ["The plasma frequency is 6.62 eV in the ab plane and 6.58 along c, with a root mean square of 6.61.", "The resistivity times λ is 7.54 × 10⁻¹⁶ Ω m² in the ab plane and 7.02 along c, with a harmonic mean of 7.36.", "The mean plasma frequency is 6.03 eV for the majority spin and 2.71 eV for the minority spin, which add in squares. In these sums the two spins have 0.13 and 0.80 states per eV and atom, with root-mean-square velocities of 10.4 and 1.92 × 10⁵ m/s. With one relaxation time, the current's spin polarisation is 66%, in favour of the majority spin."]}, "run_times": {"this_property": ["r²SCAN single point with band energies, 11 runs (9 atoms, 1,029 k-points, spin-polarised): from 14 s (bands at 110 k-points) to 26 s (bands at 320 k-points) on 16 vCPUs (AMD EPYC), summing to 3.6 min.", "BoltzTraP2, band interpolation and Boltzmann transport, 4 runs (9 atoms, 21 bands): from 47 s (513 irreducible k-points) to 62 s (1,380 irreducible k-points) on 4 vCPUs (Intel Xeon), summing to 3.5 min.", "Together these used 71 vCPU-minutes."]}}